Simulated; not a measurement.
{"material": "Mg(0001) on RuSi(110) (caesium chloride structure)", "family": "metal films on silicides and a germanide", "design": {"metal": "Mg(0001)", "substrate": "RuSi(110)"}, "interface": "Mg(0001) on RuSi(110) (caesium chloride structure)", "metal_structure": "hcp", "model": "A clean film on a clean face, at 0 K. It is strained to a common cell with at least six of its atoms to a layer, and never to a smaller one or a multiple of that, even where the two lattices match, so it usually meets the face at many different sites. The work of adhesion is the work to part them, or twice the metal's surface energy if that is less. The contact angle follows from it by the Young–Dupré equation.", "method": "r²SCAN+rVV10 with PAW at 450 eV, in the DFT code. The learned potential PET-MAD searched for the face's reconstruction and the film's placing, and DFT relaxed the lowest that it found, with the ceramic's lower half held and the film's outer layers rigid. There is no dipole correction. Each material's crystal and surface energy, and an insulator's band edges, were calculated once beforehand, and aren't among this design's timed runs.", "check_against_measurements": {"summary": "No measurement of wetting was found for these crystals, so the values are unchecked. On insulating oxides and halides, the same method's changes were 0.73 J/m² off, against 0.84 for predicting none.", "properties": {}}, "work_of_adhesion_J_per_m2": 1.33, "work_to_part_J_per_m2": 2.18, "work_to_part_before_sides_relax_J_per_m2": 2.43, "work_to_part_by_PET_MAD_J_per_m2": 2.04, "given_back_as_sides_relax_J_per_m2": {"film": 0.08, "ceramic": 0.17}, "contact_angle_degrees": 0, "metal_surface_energy_J_per_m2": 0.66, "ceramic_surface_energy_mean_of_both_faces_J_per_m2": 2.08, "first_layer_above_highest_ceramic_atom_angstrom": 2.33, "first_layer_to_nearest_ceramic_atom": {"Mg–Si": {"least_angstrom": 2.61, "mean_angstrom": 2.82, "film_atoms": 14, "film_atoms_near_the_least": 11, "near_means_within_angstrom": 0.35}, "Mg–Ru": {"least_angstrom": 2.65, "mean_angstrom": 2.83, "film_atoms": 14, "film_atoms_near_the_least": 11, "near_means_within_angstrom": 0.35}}, "in_the_top_angstrom_of_a_cell_of_the_bare_face": "1 Si and 1 Ru", "area_angstrom2": 119.6, "film_principal_strains": [-0.0034, -0.0235], "angle_as_laid_between_film_shortest_in_plane_bond_and_face_shortest_repeat_degrees": 10.7, "k_mesh": [3, 2, 1], "crystals": ["RuSi is indexed in Pm-3m, with a = 2.908 Å, as DFT relaxed it. It started from the Materials Project's entry mp-381, which PET-MAD relaxed first."], "structure_relaxed_by_PET_MAD": {"cell_angstrom": [[-8.225, 0.0, 0.0], [0.0, -14.541, 0.0], [0.0, 0.0, 27.346]], "elements": ["Si", "Si", "Si", "Si", "Si", "Si", "Si", "Si", "Si", "Si", "Ru", "Ru", "Ru", "Ru", "Ru", "Ru", "Ru", "Ru", "Ru", "Ru", "Si", "Si", "Si", "Si", "Si", "Si", "Si", "Si", "Si", "Si", "Ru", "Ru", "Ru", "Ru", "Ru", "Ru", "Ru", "Ru", "Ru", "Ru", "Si", "Si", "Si", "Si", "Si", "Si", "Si", "Si", "Si", "Si", "Ru", "Ru", "Ru", "Ru", "Ru", "Ru", "Ru", "Ru", "Ru", "Ru", "Si", "Si", "Si", "Si", "Si", "Si", "Si", "Si", "Si", "Si", "Ru", "Ru", "Ru", "Ru", "Ru", "Ru", "Ru", "Ru", "Ru", "Ru", "Mg", "Mg", "Mg", "Mg", "Mg", "Mg", "Mg", "Mg", "Mg", "Mg", "Mg", "Mg", "Mg", "Mg", "Mg", "Mg", "Mg", "Mg", "Mg", "Mg", "Mg", "Mg", "Mg", "Mg", "Mg", "Mg", "Mg", "Mg", "Mg", "Mg", "Mg", "Mg", "Mg", "Mg", "Mg", "Mg", "Mg", "Mg", "Mg", "Mg", "Mg", "Mg", "Mg", "Mg", "Mg", "Mg", "Mg", "Mg", "Mg", "Mg", "Mg", "Mg", "Mg", "Mg", "Mg", "Mg"], "positions_angstrom": [[-2.054, -10.175, 5.5], [-6.166, -10.175, 5.5], [-2.054, -7.267, 5.5], [-6.166, -7.267, 5.5], [-2.054, -4.359, 5.5], [-6.166, -4.359, 5.5], [-2.054, -1.45, 5.5], [-6.166, -1.45, 5.5], [-2.054, -13.083, 5.5], [-6.166, -13.083, 5.5], [-8.225, -11.634, 5.63], [-4.112, -11.634, 5.63], [-8.225, -8.726, 5.63], [-4.112, -8.726, 5.63], [-8.225, -5.818, 5.63], [-4.112, -5.818, 5.63], [-8.225, -2.909, 5.63], [-4.112, -2.909, 5.63], [-8.225, -0.001, 5.63], [-4.112, -0.001, 5.63], [0.0, -10.178, 7.602], [-4.113, -10.178, 7.602], [0.0, -7.27, 7.602], [-4.113, -7.27, 7.602], [0.0, -4.362, 7.602], [-4.113, -4.362, 7.602], [0.0, -1.454, 7.602], [-4.113, -1.454, 7.602], [0.0, -13.086, 7.602], [-4.113, -13.086, 7.602], [-2.056, -11.632, 7.602], [-6.169, -11.632, 7.602], [-2.056, -8.724, 7.602], [-6.169, -8.724, 7.602], [-2.056, -5.816, 7.602], [-6.169, -5.816, 7.602], [-2.056, -2.908, 7.602], [-6.169, -2.908, 7.602], [-2.056, 0.0, 7.602], [-6.169, 0.0, 7.602], [-2.071, -10.146, 9.724], [-6.195, -10.203, 9.706], [-2.052, -7.244, 9.718], [-6.172, -7.298, 9.73], [-2.031, -4.336, 9.696], [-6.156, -4.399, 9.727], [-2.043, -1.416, 9.66], [-6.162, -1.506, 9.661], [-2.067, -13.039, 9.672], [-6.189, -13.12, 9.664], [-0.03, -11.635, 9.651], [-4.142, -11.616, 9.637], [-0.011, -8.725, 9.656], [-4.13, -8.719, 9.674], [0.017, -5.811, 9.659], [-4.098, -5.818, 9.67], [0.03, -2.904, 9.655], [-4.09, -2.92, 9.624], [-0.005, -0.0, 9.628], [-4.113, 0.006, 9.586], [-8.268, -10.232, 11.689], [-4.176, -10.199, 11.689], [-8.223, -7.266, 11.684], [-4.103, -7.263, 11.71], [-8.185, -4.296, 11.705], [-4.035, -4.33, 11.675], [-8.212, -1.396, 11.695], [-4.065, -1.436, 11.538], [-8.241, -13.168, 11.69], [-4.175, -13.101, 11.564], [-2.127, -11.539, 11.739], [-6.242, -11.78, 11.698], [-2.056, -8.619, 11.749], [-6.232, -8.86, 11.756], [-1.993, -5.684, 11.737], [-6.159, -5.926, 11.768], [-2.009, -2.764, 11.681], [-6.087, -3.008, 11.738], [-2.1, 0.12, 11.65], [-6.139, -0.127, 11.63], [-11.138, -9.91, 14.08], [-8.359, -8.798, 14.046], [-13.787, -7.641, 14.096], [-11.706, -12.954, 14.065], [-8.869, -11.921, 14.068], [-14.159, -10.642, 14.086], [-12.778, -16.149, 14.07], [-9.728, -15.29, 14.083], [-14.756, -13.748, 14.07], [-13.413, -19.196, 14.1], [-10.362, -18.44, 14.072], [-7.419, -17.142, 14.082], [-10.782, -21.461, 14.074], [-7.98, -20.282, 14.051], [-12.479, -11.304, 16.627], [-9.546, -10.263, 16.681], [-14.881, -9.196, 16.699], [-13.052, -14.399, 16.63], [-10.108, -13.388, 16.676], [-7.191, -12.296, 16.674], [-13.731, -17.526, 16.692], [-10.783, -16.538, 16.664], [-7.797, -15.417, 16.604], [-14.349, -20.64, 16.71], [-11.421, -19.66, 16.647], [-8.452, -18.57, 16.634], [-11.967, -8.215, 16.629], [-9.027, -21.695, 16.654], [-11.382, -9.901, 19.284], [-8.445, -8.862, 19.284], [-13.733, -7.824, 19.284], [-11.97, -13.017, 19.284], [-9.032, -11.978, 19.284], [-14.32, -10.94, 19.284], [-12.558, -16.133, 19.284], [-9.62, -15.094, 19.284], [-14.908, -14.056, 19.284], [-13.145, -19.249, 19.284], [-10.207, -18.21, 19.284], [-7.27, -17.171, 19.284], [-10.795, -21.326, 19.284], [-7.857, -20.287, 19.284], [-12.558, -11.286, 21.846], [-9.62, -10.247, 21.846], [-14.908, -9.209, 21.846], [-13.145, -14.402, 21.846], [-10.207, -13.363, 21.846], [-7.27, -12.324, 21.846], [-13.733, -17.518, 21.846], [-10.795, -16.479, 21.846], [-7.857, -15.44, 21.846], [-14.32, -20.634, 21.846], [-11.382, -19.595, 21.846], [-8.445, -18.556, 21.846], [-11.97, -8.17, 21.846], [-9.032, -21.672, 21.846]]}, "structure_relaxed_by_DFT": {"cell_angstrom": [[-8.225, 0.0, 0.0], [0.0, -14.541, 0.0], [0.0, 0.0, 27.346]], "elements": ["Si", "Si", "Si", "Si", "Si", "Si", "Si", "Si", "Si", "Si", "Ru", "Ru", "Ru", "Ru", "Ru", "Ru", "Ru", "Ru", "Ru", "Ru", "Si", "Si", "Si", "Si", "Si", "Si", "Si", "Si", "Si", "Si", "Ru", "Ru", "Ru", "Ru", "Ru", "Ru", "Ru", "Ru", "Ru", "Ru", "Si", "Si", "Si", "Si", "Si", "Si", "Si", "Si", "Si", "Si", "Ru", "Ru", "Ru", "Ru", "Ru", "Ru", "Ru", "Ru", "Ru", "Ru", "Si", "Si", "Si", "Si", "Si", "Si", "Si", "Si", "Si", "Si", "Ru", "Ru", "Ru", "Ru", "Ru", "Ru", "Ru", "Ru", "Ru", "Ru", "Mg", "Mg", "Mg", "Mg", "Mg", "Mg", "Mg", "Mg", "Mg", "Mg", "Mg", "Mg", "Mg", "Mg", "Mg", "Mg", "Mg", "Mg", "Mg", "Mg", "Mg", "Mg", "Mg", "Mg", "Mg", "Mg", "Mg", "Mg", "Mg", "Mg", "Mg", "Mg", "Mg", "Mg", "Mg", "Mg", "Mg", "Mg", "Mg", "Mg", "Mg", "Mg", "Mg", "Mg", "Mg", "Mg", "Mg", "Mg", "Mg", "Mg", "Mg", "Mg", "Mg", "Mg", "Mg", "Mg"], "positions_angstrom": [[-2.054, -10.175, 5.5], [-6.166, -10.175, 5.5], [-2.054, -7.267, 5.5], [-6.166, -7.267, 5.5], [-2.054, -4.359, 5.5], [-6.166, -4.359, 5.5], [-2.054, -1.45, 5.5], [-6.166, -1.45, 5.5], [-2.054, -13.083, 5.5], [-6.166, -13.083, 5.5], [-8.225, -11.634, 5.63], [-4.112, -11.634, 5.63], [-8.225, -8.726, 5.63], [-4.112, -8.726, 5.63], [-8.225, -5.818, 5.63], [-4.112, -5.818, 5.63], [-8.225, -2.909, 5.63], [-4.112, -2.909, 5.63], [-8.225, -0.001, 5.63], [-4.112, -0.001, 5.63], [0.0, -10.178, 7.602], [-4.113, -10.178, 7.602], [0.0, -7.27, 7.602], [-4.113, -7.27, 7.602], [0.0, -4.362, 7.602], [-4.113, -4.362, 7.602], [0.0, -1.454, 7.602], [-4.113, -1.454, 7.602], [0.0, -13.086, 7.602], [-4.113, -13.086, 7.602], [-2.056, -11.632, 7.602], [-6.169, -11.632, 7.602], [-2.056, -8.724, 7.602], [-6.169, -8.724, 7.602], [-2.056, -5.816, 7.602], [-6.169, -5.816, 7.602], [-2.056, -2.908, 7.602], [-6.169, -2.908, 7.602], [-2.056, 0.0, 7.602], [-6.169, 0.0, 7.602], [-2.073, -10.146, 9.715], [-6.197, -10.203, 9.687], [-2.048, -7.242, 9.705], [-6.171, -7.297, 9.716], [-2.025, -4.335, 9.681], [-6.149, -4.396, 9.718], [-2.04, -1.418, 9.645], [-6.156, -1.5, 9.65], [-2.07, -13.041, 9.664], [-6.19, -13.119, 9.644], [-0.046, -11.636, 9.642], [-4.138, -11.62, 9.638], [-0.013, -8.727, 9.647], [-4.128, -8.722, 9.682], [0.029, -5.812, 9.651], [-4.1, -5.821, 9.677], [0.048, -2.906, 9.65], [-4.088, -2.919, 9.627], [-0.008, -0.001, 9.63], [-4.112, 0.004, 9.589], [-8.272, -10.238, 11.694], [-4.19, -10.207, 11.695], [-8.221, -7.266, 11.684], [-4.101, -7.268, 11.713], [-8.175, -4.293, 11.719], [-4.024, -4.34, 11.682], [-8.202, -1.402, 11.71], [-4.059, -1.434, 11.571], [-8.255, -13.154, 11.702], [-4.182, -13.101, 11.59], [-2.126, -11.551, 11.731], [-6.245, -11.764, 11.654], [-2.037, -8.624, 11.737], [-6.241, -8.848, 11.732], [-1.977, -5.693, 11.709], [-6.163, -5.913, 11.761], [-1.998, -2.78, 11.646], [-6.074, -2.987, 11.728], [-2.104, 0.105, 11.632], [-6.14, -0.108, 11.61], [-11.146, -9.916, 14.084], [-8.367, -8.8, 14.078], [-13.782, -7.646, 14.092], [-11.698, -12.958, 14.109], [-8.883, -11.908, 14.116], [-14.168, -10.654, 14.069], [-12.8, -16.143, 14.128], [-9.712, -15.284, 14.084], [-14.78, -13.756, 14.071], [-13.412, -19.195, 14.113], [-10.351, -18.44, 14.055], [-7.425, -17.169, 14.113], [-10.775, -21.466, 14.067], [-7.973, -20.294, 14.088], [-12.495, -11.294, 16.632], [-9.562, -10.253, 16.7], [-14.893, -9.188, 16.701], [-13.07, -14.389, 16.649], [-10.116, -13.38, 16.698], [-7.201, -12.276, 16.685], [-13.752, -17.534, 16.715], [-10.799, -16.531, 16.662], [-7.806, -15.402, 16.604], [-14.36, -20.642, 16.716], [-11.433, -19.654, 16.641], [-8.468, -18.566, 16.644], [-11.979, -8.209, 16.63], [-9.041, -21.69, 16.671], [-11.379, -9.898, 19.261], [-8.441, -8.859, 19.261], [-13.729, -7.82, 19.261], [-11.966, -13.013, 19.261], [-9.029, -11.975, 19.261], [-14.316, -10.936, 19.261], [-12.554, -16.129, 19.261], [-9.616, -15.091, 19.261], [-14.904, -14.052, 19.261], [-13.141, -19.245, 19.261], [-10.204, -18.206, 19.261], [-7.266, -17.168, 19.261], [-10.791, -21.322, 19.261], [-7.854, -20.284, 19.261], [-12.554, -11.282, 21.823], [-9.616, -10.244, 21.823], [-14.904, -9.205, 21.823], [-13.141, -14.398, 21.823], [-10.204, -13.36, 21.823], [-7.266, -12.321, 21.823], [-13.729, -17.514, 21.823], [-10.791, -16.475, 21.823], [-7.854, -15.437, 21.823], [-14.316, -20.63, 21.823], [-11.379, -19.591, 21.823], [-8.441, -18.553, 21.823], [-11.966, -8.166, 21.823], [-9.029, -21.668, 21.823]]}, "work_of_adhesion_is_capped": "The calculated work to part is larger than the metal's own work of cohesion, so the work of adhesion is the latter. The work to part is the interface's, and a margin of under about 0.1 J/m² doesn't settle which would break first.", "run_times": ["search of a film's placings with PET-MAD (136 atoms): 68 s on 16 vCPUs (AMD EPYC).", "r²SCAN+rVV10 relaxation of a slab, 5 runs (56 to 136 atoms): 41 to 669 s each on 16 vCPUs (AMD EPYC)."]}